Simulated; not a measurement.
{"formula": "Ba4Cu3Ge20", "space_group": "Pm-3n", "property": "sound speeds, the Debye temperature, and rough estimates of the thermal conductivity", "method": {"name": "Christoffel's equation for sound, starting from the crystal as relaxed in r²SCAN+rVV10", "program": "dft", "run_in": "r²SCAN+rVV10", "by_quantity": ["Debye temperature, longitudinal speed of sound, transverse speed of sound: r²SCAN+rVV10, from the elastic constants"], "in_general": "The elastic constants, from strained cells in the ground state's own method, give the speeds and the Debye temperature. Cahill's model gives the conductivity of a glass, and Slack's formula a rough one for the crystal, with no scattering calculated and the anharmonicity guessed from Poisson's ratio. In our test on 51 measured crystals, with r²SCAN's elastic constants, Slack's was typically off by a factor of 2.6, either way. The ground state's own program gives the stresses. Our own scripts fit the elastic constants to them, and apply the published formulas."}, "caution": "Some of these results are doubtful; see the notes after them.", "values": {"longitudinal_sound_speed_of_a_polycrystal_in_km/s": 4.33, "shear_sound_speed_of_a_polycrystal_in_km/s": 2.37, "Debye_mean_of_the_sound_speeds_in_km/s": 2.63, "highest_sound_speed_in_any_direction_in_km/s": 4.49, "lowest_sound_speed_in_any_direction_in_km/s": 2.08, "acoustic_impedance_of_a_polycrystal_in_MRayl": 26.2, "Debye_temperature_from_the_elastic_constants_in_K": 279, "least_lattice_thermal_conductivity_at_300_K_by_Cahill's_model_in_W/(m_K)": 0.6, "lattice_thermal_conductivity_at_300_K_by_Slack's_formula_in_W/(m_K)": null}, "structure": {"cell": {"a": 10.637}, "sites": [["Ba", "2a", 0, 0, 0], ["Ba", "6c", 0.25, 0, 0.5], ["Cu", "6d", 0.25, 0.5, 0], ["Ge", "16i", 0.1832, 0.1832, 0.1832], ["Ge", "24k", 0, 0.1197, 0.3166]], "relaxed_in": "r²SCAN+rVV10", "starting_structure": "a measured one from the Crystallography Open Database"}, "notes_on_the_results": {"notes": ["Sound, from the elastic constants by the DFT code's r²SCAN+rVV10: in a polycrystal 4.33 km/s lengthwise and 2.37 in shear, from a bulk modulus of 67.9 GPa, a shear modulus of 34.0 GPa and a density of 6.05 g/cm³. Its acoustic impedance is 26.2 MRayl.", "The three waves' speeds in km/s are 4.12, 2.59 and 2.59 along a. Over all directions they range from 2.08 to 4.49.", "Debye temperature: 279 K, from a mean speed of 2.63 km/s, which is over the single crystal's directions and weights the slowest waves most.", "Cahill's model gives 0.60 W/(m K) at 300 K for the conductivity that its lattice would have as a glass, which is roughly the least that it could have.", "In r²SCAN+rVV10 it is a metal, whose electrons carry and scatter heat, so Slack's estimate is left out.", "A strain moves atoms by up to 0.09 Å, so a constant may depend on the strain's size."]}, "run_times": {"this_calculation": ["r²SCAN+rVV10 relaxation in a fixed cell for the elastic constants (54 atoms, 7×7×7 k-mesh, 7 steps): 20 min on 32 vCPUs (AMD EPYC).", "r²SCAN+rVV10 relaxation in a fixed cell for the elastic constants, 2 runs (54 atoms, 7×7×7 k-mesh): 5.0 min (2 steps) and 77 min (7 steps) on 16 vCPUs (Intel Xeon).", "r²SCAN+rVV10 single point for the elastic constants (54 atoms, 7×7×7 k-mesh): 3.0 min on 16 vCPUs (Intel Xeon).", "Together these used 33 vCPU-hours."]}}